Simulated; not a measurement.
{"formula": "TiVSi", "space_group": "Pnma", "property": "optical response and colour of a metal", "method": {"name": "r²SCAN", "program": "dft", "known_error": "In our tests on 21 metals, its reflectance near 633 nm missed the measured one by 4 percentage points in the median, but by 19 to 28 in copper, TiN and AuAl₂, and in an earlier test by 38 in VN."}, "notes": ["The spectrum is that of independent particles, without local fields or spin–orbit coupling. The free electrons' damping isn't calculated, but taken as 0.1 eV. The transitions between bands are smeared by 0.1 eV, and their lifetimes, which would smooth peaks and dips, are left out.", "A reflectance is a flat surface's at normal incidence, and the colour is that of its mirror reflection in daylight. They and ε are means over polarisations. The film is free-standing and has that mean ε, and the sunlight is AM1.5G. The sphere is far smaller than the wavelength, and a value for a range is a mean over photon energy. The dip is the lowest clear local minimum from 390 to 750 nm, and its place is only rough.", "The lowest plasmon is taken as the first energy at which ε₁ rises through zero with an ε₂ under 2, or under 5 if that zero is sharp. The strongest peak of energy loss can lie far higher. Over 8 eV ε₁ often grazes zero, so the plasmon can be many eV wide, and another zero could have counted. Its energy hasn't been tested against measurement."], "values": {"unscreened_plasma_energy_of_free_electrons_eV": 3.39, "least_unscreened_plasma_energy_over_polarisations_eV": 2.7, "polarisation_of_plasmon_and_onset": "along b", "lowest_plasmon_eV": 19.29, "interband_onset_eV": null, "reflectance_percent": {"450 nm": 49, "550 nm": 50, "633 nm": 53, "650 nm": 53}, "permittivity_at_633_nm": {"ε1": 1.9, "ε2": 21}, "dip_in_reflectance": {"wavelength_nm": 450, "reflectance_percent": 49}, "interband_ε2": {"0.5 eV": 58, "0.75 eV": 38, "1 eV": 30, "1.25 eV": 29, "1.5 eV": 26, "2 eV": 20, "3 eV": 17, "5 eV": 7.7}, "colour_CIELAB": {"L*": 76, "a*": 1, "b*": 1, "C*": 1}, "sunlight_absorbed_by_an_opaque_piece_percent": 44, "daylight_through_a_10_nm_film_percent": 23, "width_of_hyperbolic_range_eV": 0.0, "absorption_of_a_small_sphere_in_water_um2_per_um3": {"400 to 700 nm": 13, "700 to 1350 nm": 5.0}, "mean_interband_ε2_from_800_to_2500_nm": 34}, "structure": {"cell": {"a": 6.576, "b": 3.304, "c": 7.903}, "sites": [["Ti", "4c", 0.0521, 0.25, 0.167], ["V", "4c", 0.1242, 0.25, 0.5624], ["Si", "4c", 0.2484, 0.25, 0.8616]], "relaxed_in": "r²SCAN", "starting_structure": "a calculated one from the Open Quantum Materials Database"}, "ground_state": {"method": "r²SCAN", "program": "dft", "energy_above_hull_meV_per_atom": 0, "magnetic_order": "none"}, "notes_on_the_results": {"notes": ["The free electrons' plasma energy is 3.39 eV (2.7 along a, 4.2 along b and 3.2 along c). The plasmon is given for light polarised along b, where the crystal conducts best. That polarisation's ε₁ first rises through zero at 0.79 eV, but with an ε₂ of 28 that is too damped to count as a plasmon. The lowest zero that is sharp, or has little loss, is the plasmon at 19.29 eV.", "Up to 8 eV, the mean ε₂ of the transitions between bands has a local peak of 11 at 5.8 eV. For light polarised along b, the ε₂ of the transitions between bands is already over 1 at 0.3 eV, the lowest energy that is looked at, so no onset is given. A clear window, in which it stays under 1 just above the plasmon, is looked for only where the plasmon lies under 5 eV.", "The absorption of a small sphere of it in water has no strong, clear peak between 0.5 and 5 eV, but rises to 51 μm² per μm³ by 5 eV. The sphere's plasmon needs ε₁ near −3.5 and a small ε₂.", "From 7.00 eV to 7.69 eV, ε₁ is negative for one polarisation and positive for another, and that is the widest of several such stretches. But to count as hyperbolic it has to be larger in size than ε₂ in both, and no such range is 0.05 eV wide. Within that stretch it comes nearest at 7.24 eV, where ε is −0.71 + 5.8i along a, 0.63 + 7.2i along b and −0.05 + 6.8i along c."]}, "run_times": {"this_property": ["r²SCAN single point with independent-particle optics (12 atoms, 360 k-points, 180-point k-mesh for the optics, 154 bands, k·p interpolation between the k-points): 75 s on 4 vCPUs (AMD EPYC)."]}}